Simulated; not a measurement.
{"formula": "C5H3AgBrNO3S", "space_group": "C2/c", "property": "relaxed structure and formation energy", "method": {"name": "r²SCAN+rVV10", "program": "dft", "known_error": "On molecular and organic crystals with hydrogen in our tests, none with a Hubbard U, it put 14 formation energies 0.1 eV per atom below their measured enthalpies, and made volumes 5% too small, on average. Its competing phases and elements may have used any of our builds. Put on one zero, their energies agreed within 0.13 meV per atom in nine of ten, but about one magnetic run in fifty ended in another state."}, "notes": ["The hull is built from a list of measured and predicted phases of these elements, in the same method. Most of those were relaxed by a learned potential and then loosely by DFT, which in a few left the potential's cell as it was.", "In our tests the cohesive energies of 22 transition metals missed by 0.4 eV per atom on average, and a compound carries its elements' errors in proportion.", "The formation energy leaves out zero-point energy, which matters with so much hydrogen.", "An organic compound can lie far above the hull and still keep, since its bonds change only over high barriers.", "The groups are judged by their atoms' distances, and leave out bonds to metals.", "A label such as C1 counts that element's sites, in the structure's order.", "Our list of phases has no other structure of this formula, so none was compared.", "r²SCAN+rVV10 puts Cu's and Ag's filled d levels too high, so such a compound's gap is typically 0.6 to 1.1 eV too narrow, and can close."], "structure": {"cell": {"a": 19.38, "b": 5.032, "c": 15.946, "beta": 110.29}, "sites": [["Ag", "8f", 0.1751, 0.2154, 0.4913], ["C", "8f", 0.0633, 0.3414, 0.1468], ["C", "8f", 0.0895, 0.4431, 0.0828], ["C", "8f", 0.0895, 0.4383, 0.2334], ["C", "8f", 0.1424, 0.3635, 0.7528], ["C", "8f", 0.1665, 0.2681, 0.6859], ["O", "8f", 0.1316, 0.3455, 0.9095], ["O", "8f", 0.1827, 0.0426, 0.3604], ["O", "8f", 0.2451, 0.1354, 0.1008], ["N", "8f", 0.1398, 0.3633, 0.6026], ["H", "8f", 0.0708, 0.3686, 0.0149], ["H", "8f", 0.0708, 0.361, 0.285], ["H", "8f", 0.2073, 0.1119, 0.6979], ["S", "8f", 0.1814, 0.2497, 0.8651], ["Br", "8f", 0.0085, 0.068, 0.3831]], "relaxed_in": "r²SCAN+rVV10", "before_relaxation": {"source": "a measured one from the Crystallography Open Database", "space_group": "C2/c", "cell": {"a": 20.103, "b": 5.063, "c": 16.036, "beta": 110.14}, "sites": [["Ag", "8f", 0.1746, 0.2075, 0.4957], ["C", "8f", 0.0645, 0.3425, 0.1486], ["C", "8f", 0.0891, 0.4495, 0.0849], ["C", "8f", 0.0902, 0.4352, 0.2344], ["C", "8f", 0.1408, 0.3708, 0.755], ["C", "8f", 0.1636, 0.2719, 0.6871], ["O", "8f", 0.1339, 0.3588, 0.9128], ["O", "8f", 0.1819, 0.0272, 0.3639], ["O", "8f", 0.25, 0.1214, 0.1018], ["N", "8f", 0.1389, 0.361, 0.6064], ["H", "8f", 0.0708, 0.3893, 0.0267], ["H", "8f", 0.0735, 0.3676, 0.2774], ["H", "8f", 0.1974, 0.1385, 0.7007], ["S", "8f", 0.1806, 0.2612, 0.8671], ["Br", "8f", 0.0054, 0.074, 0.3825]]}}, "values": {"formation_energy_eV_per_atom": -0.3, "energy_above_hull_meV_per_atom": 323, "cohesive_energy_eV_per_atom": 4.74, "band_gap_eV": 2.58, "gap_is_direct": false, "least_direct_gap_eV": 2.73, "density_g_per_cm3": 3.14, "volume_Å3_per_atom": 12.16, "magnetic_order": "none", "covalent_groups_of_non_metals_per_formula_unit": {"C5H3BrNO3S": 1}, "dimensions_of_bonding": 3, "is_polar": false, "nearest_neighbours_Å": {"C–H": 1.08, "C–N": 1.34, "C–C": 1.38, "O–S": 1.46, "C–Br": 1.9, "Ag–N": 2.24}, "neighbours": {"Ag": "1 N at 2.24 Å, 3 O (1 at 2.31, 1 at 2.52 and 1 at 2.56 Å), 1 Ag at 2.84 Å and 1 Br at 3.18 Å [3 more O at 3.10 to 3.25 Å]", "C1": "2 C at 1.38 and 1.39 Å (120° apart) and 1 Br at 1.90 Å", "C2 and C5": "1 H at 1.08 Å, 1 N at 1.34 Å and 1 C at 1.39 Å (N–C–C 121°)", "C3": "1 H at 1.08 Å and 2 C at 1.38 and 1.39 Å (C–C–C 118°)", "C4": "2 C at 1.39 Å (120° apart) and 1 S at 1.78 Å", "O1, O2 and O3": "1 S at 1.46 to 1.47 Å and 1 Ag at 2.31 to 2.56 Å (S–O–Ag 109 to 139°)", "N": "2 C at 1.34 Å (120° apart) and 1 Ag at 2.24 Å", "H1, H2 and H3": "1 C at 1.08 Å", "S": "3 O (2 at 1.46 and 1 at 1.47 Å) and 1 C at 1.78 Å", "Br": "1 C at 1.90 Å and 1 Ag at 3.18 Å (C–Br–Ag 119°)"}, "shortest_distances_of_other_pairs_Å": {"Ag–C": 3.09, "Ag–S": 3.12}, "lowest_mixture_of_other_formulas": [{"formula": "CO2", "space_group": "Pa-3", "share_of_atoms": 0.267, "formation_energy_eV_per_atom": -1.384, "structure_is_from": "the Materials Project"}, {"formula": "NH4Br", "space_group": "P-43m", "share_of_atoms": 0.267, "formation_energy_eV_per_atom": -0.6, "structure_is_from": "the Materials Project"}, {"formula": "C", "share_of_atoms": 0.222}, {"formula": "AgS2", "space_group": "Pa-3", "share_of_atoms": 0.089, "formation_energy_eV_per_atom": -0.093, "structure_is_by_analogy": true}, {"formula": "C3H3O3N3", "space_group": "C2/c", "share_of_atoms": 0.089, "formation_energy_eV_per_atom": -0.711, "structure_is_from": "the Materials Project"}, {"formula": "AgBr", "space_group": "Fm-3m", "share_of_atoms": 0.044, "formation_energy_eV_per_atom": -0.436, "structure_is_from": "the Materials Project"}, {"formula": "Ag2S", "space_group": "P2_1/c", "share_of_atoms": 0.022, "formation_energy_eV_per_atom": -0.107, "structure_is_from": "the Materials Project"}], "energy_above_that_mixture_meV_per_atom": 323}, "measured": ["Measured at an unlisted temperature: a = 20.103 Å, b = 5.063 Å, c = 16.036 Å and β = 110.14° (Lu and Jian, Acta Crystallographica E, 2012; COD 2233703). The relaxed volume is 4.8% smaller. In the measured cell, the relaxed fractional coordinates put every atom but H within 0.12 Å of its measured place, and every H within 0.26 Å. A measured place of H is often rough, above all where it was found with X-rays, which hardly see H and put it too near the atom that it is bonded to.", "Measured: volume 12.77 Å³/atom (296 K, diffraction)."], "notes_on_the_results": {"notes": ["DFT reaches this structure both by itself and after a learned potential has taken the relaxation's first steps. No distortion of lower symmetry was looked for, except any that an order of spins or orbitals brings, so the crystal may be unstable against one.", "Through its 3 O, 1 N and 1 Br, Ag shares corners with 3 S. Through its 3 O, S shares corners with 3 Ag. That count leaves out C.", "The formation energy is relative to fcc Ag, graphite, O₂ molecules, N₂ molecules, H₂ molecules, orthorhombic S₈ and solid Br₂.", "The relaxed crystal is itself among the listed phases, and the Materials Project or the COD lists a sample in its space group.", "No moments survive from a start with parallel spins.", "The band gap is indirect, from a point near k = (0.83, 0.47, 0.17) to Γ. The least direct gap lies at Γ. Here k is in the reciprocal axes of the conventional cell."]}, "run_times": {"relaxation_and_ground_state": ["The learned potential PET-MAD, first guess at the structure, which DFT may not use (60 atoms): 28 s on 4 vCPUs (AMD EPYC).", "r²SCAN+rVV10 single point, 2 runs (60 atoms, 25 k-points, spin-polarised): 23 to 26 s each on 16 vCPUs (AMD EPYC).", "r²SCAN+rVV10 relaxation, 4 runs (60 atoms): from 20 s (12 k-points, 8 steps) to 50 s (25 k-points, 11 steps) on 16 vCPUs (AMD EPYC), summing to 2.1 min.", "r²SCAN+rVV10 single point with band energies, 2 runs (60 atoms, 25 k-points): 21 s (bands at 20 k-points) and 28 s (bands at 37 k-points) on 16 vCPUs (AMD EPYC).", "Together these used 62 vCPU-minutes."]}}